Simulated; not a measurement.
{"formula": "Ba2Cu3AmO6", "space_group": "P4/mmm", "property": "magnetic ordering temperature, exchange couplings and magnons", "method": {"name": "r²SCAN linear response, with a classical Monte Carlo", "program": "The DFT code and UppASD 6.0.2", "known_error": "On insulators it came within a fifth of the measured ordering temperature for 10 of 16 in our first test, but within a quarter for only 3 of 11 in a second, where it gave 0.5 to 5 times the measured one."}, "notes": ["These values belong to the calculated collinear order, which may well not be the real one, and another order would have others.", "The spins are turned slightly, with all the electrons free to relax, and the energy is mapped on E = −Σ J e·e over pairs of unit vectors, so a positive J favours parallel spins.", "The response is on a k-mesh of 324 points, with 252 empty bands and a smearing of 0.1 eV.", "The response leaves out the U with which the crystal was relaxed.", "The Curie–Weiss temperature is much rougher than an ordering temperature, and can have the wrong sign where couplings compete.", "An element's sites are numbered as they come in the structure.", "The remaining notes are on the crystal's structure and ground state.", "Nearly all the compounds of Am from which the hull is built are copies of like elements' compounds, so a missing competing phase is likelier than usual.", "A partly filled 5f shell has several states in r²SCAN, and a calculation can end in one that is up to 0.1 eV per atom above the lowest, with another gap and another ranking of the magnetic orders. In our tests against measurement, r²SCAN bound trivalent americium too weakly, by about 0.8 eV for each Am atom, and tetravalent by 0.4. So it can make americium divalent where it really isn't.", "The ground state's moments on americium are the spins alone, without the orbital moments that spin–orbit coupling brings. In trivalent americium, the usual kind, the orbital moment cancels the spin, so americium may really have no moment.", "r²SCAN puts the filled 5f levels of americium too high and the empty ones too low, so the real gap may be much wider than r²SCAN's, as it was by 1.5 to 2 eV in our tests of three dioxides.", "With spin–orbit coupling a gap in r²SCAN+U is usually too narrow, so it needn't be nearer the real one than the gap without.", "r²SCAN+U can choose the wrong magnetic order, or give one to a crystal that really has none."], "caution": "Some of these results are doubtful; see the notes after them.", "values": {"neel_temperature_K": null}, "structure": {"cell": {"a": 3.889, "c": 11.89}, "sites": [["Ba", "2g", 0, 0, 0.1928], ["Cu", "1c", 0.5, 0.5, 0], ["Cu", "2h", 0.5, 0.5, 0.358], ["Am", "1b", 0, 0, 0.5], ["O", "2h", 0.5, 0.5, 0.1523], ["O", "4i", 0, 0.5, 0.3748]], "relaxed_in": "r²SCAN+U (U = 3 eV on Cu)", "starting_structure": "a guess, made by putting other elements into another crystal's structure, with its cell estimated from like compounds, by learned potentials and a fit to DFT's volumes"}, "ground_state": {"method": "r²SCAN+U", "program": "dft", "energy_above_hull_meV_per_atom": 35, "magnetic_order": "antiferromagnetic"}, "notes_on_the_results": {"notes": ["Because of the f moments of Am, none of the figures below is given as a value.", "In this calculation it is a metal, although the ground state has a gap, so what follows are a metal's couplings and may be far from the insulator's. Its spins are Cu2 0.54 and Am 5.76 μB, with what they induce around them. Spin–orbit coupling is left out, and the functional describes the f moments of Am badly, so what follows may be far from the truth.", "The chief couplings in meV, each with the first atom's number of such neighbours and how their spins lie: Cu2–Am −5.2 (4 at 3.23 Å, half opposed), +1.1 (4 at 6.38 Å, opposed), +0.6 (4 at 6.38 Å, parallel); Cu2–Cu2 −0.8 (1 at 3.38 Å, parallel), −17.0 (4 at 3.89 Å, opposed), +3.9 (2 at 5.50 Å, parallel), +0.5 (2 at 5.50 Å, parallel), −0.02 (1 at 8.51 Å, parallel), −1.2 (4 at 8.70 Å, opposed), −0.6 (4 at 8.70 Å, opposed); Am–Am +1.1 (4 at 3.89 Å, opposed). They are chosen by strength, number and nearness, and the strongest left out is Am–Am +2.0 (2 at 5.50 Å, parallel), +0.2 (2 at 5.50 Å, parallel).", "All of one atom's couplings add up to: Cu2 +84.2, Am −0.12 meV. In such a sum each counts as positive where it favours this order. The model fades them out between 7 and 14 Å, and each sum is of the faded ones, though the chief couplings are given whole. In the model, parallel spins lie 58 meV per spin above this order, with the structure held.", "Cooled in UppASD, the model ends in a spiral or canted state, 2.2 meV per spin below this order. That gain is 7.4% of the cooled state's energy. In that state the Cu2–Am pairs at 3.23 Å that are parallel in this order have a mean cosine of −0.10, and the Cu2–Am pairs at 3.23 Å that are opposed in this order have a mean cosine of −0.10.", "In a classical Monte Carlo (UppASD) the cooled state orders at 27 K, against 326 K in mean field. That state isn't the collinear order that was calculated. Couplings from small turns may not hold so far from the calculated order, so they suggest only that turning some spins would lower it. In one direction its order has next to no stiffness, since its layers or chains are hardly coupled or since couplings cancel, and a lone layer or chain of such spins never quite orders. So the Monte Carlo's figure is only an estimate: the temperature at which the order spreads across the finite sample that was simulated, or across one of its layers. Whether and where the real crystal orders would depend on its anisotropy and on quantum fluctuations, which are left out. The Curie–Weiss temperature is +13 K."]}, "run_times": {"this_property": ["r²SCAN single point (24 atoms, 48 k-points, spin-polarised, light settings): 99 s on 4 vCPUs (Intel Xeon).", "r²SCAN single point with exchange couplings (24 atoms, 324 k-points, spin-polarised): 3.6 h on 32 vCPUs (Intel Xeon).", "UppASD, classical Heisenberg Monte Carlo temperature scan with the model's ground state (6 spins and 542 couplings per cell, supercells of some thousands of spins): 2.0 min on 16 vCPUs (AMD EPYC).", "Together these used 115 vCPU-hours."]}}